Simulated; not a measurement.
{"property": "binding energies and charge levels of a defect pair", "host": "monoclinic ZrO₂", "formula": "ZrO2", "space_group": "P2_1/c", "defect": "Y on a site of Zr next to Y on a site of Zr", "symbol": "Y_Zr–Y_Zr", "method": "The defects' values and the gaps are calculated by DFT, and not measured. The main ones are the hybrid HSE06's, with PBE0's and r²SCAN's beside them where those were obtained. The program is the DFT code, a plane-wave PAW code, at 420 eV, with one mean-value k-point in each supercell. In every functional the cell is held at r²SCAN's lattice, and the host's sites and the distances between them are r²SCAN's. At each charge r²SCAN relaxed many starts in the small cell (sites, bonds made or broken, spins and random moves), and the best of those in the main cell. HSE06 then relaxed the best few at the charges that might be stable, with further starts where a carrier might settle on one atom. PBE0, whose gap is wider, relaxed HSE06's lowest states again. Charged cells have Kumagai and Oba's correction (Phys. Rev. B 89, 195205), by our own code, with the static permittivity. Band edges are the perfect crystal's in the same functional, a hybrid's from a coarse mesh plus r²SCAN's change to a fine one, and they aren't shifted to the measured gap. As a check of the size, r²SCAN's lowest structures were relaxed again in the large cell. There is no spin–orbit coupling, dispersion term or vibrational energy. Each run's spin is collinear and fixed. Open shells with no net spin were tried only on dangling bonds in a covalent crystal, or where some moments had turned over by themselves. Holes on separate anions were mostly tried only with parallel spins, so their net spin is undecided.", "known_error": "Against 60 measured levels of pairs, most of them in Si and none a deep one in an oxide, this method's HSE06 missed by 0.09 eV on average and by at most 0.42, so close levels or spins may be in the wrong order, and 14 of the 60 came out metastable or at or beyond a band's edge. Against 18 measured binding energies HSE06 missed by 0.21 eV on average and by at most 0.74, nearly always binding too strongly. Other functionals' values weren't checked against measurements. Levels in wide-gap oxides and nitrides are probably less sure, since they move with the share of exact exchange. The large cell moved about 95% of r²SCAN's levels and bindings by 0.09 eV or less, though it tends to move a layered host's further. Searching 61 defects again, with three times the random moves, found a lower state in HSE06 for 5 of them, by 0.2 to 0.5 eV, and at 7 of 183 stable charges.", "definitions": "The two parts are nearest neighbours of their kinds of site, and an interstitial lies beside its partner or on an atom beside it. A binding energy is the separate parts' energy less the pair's, so it's positive where they attract. At a fixed charge the parts share it in the cheapest way that their counted states allow, which may leave a hole (h⁺) or an electron (e⁻) to the crystal. At a given Fermi level each has its own stable charge, and electrons come and go at that level. A neutral defect is the lowest of its neutral state and its charged ones with their carriers given to the crystal, at the band's edge or self-trapped. Each charge has the lowest sites, shape and spin that were found for it, so a level may join states on unlike sites. Levels are thermodynamic. Stable charges, structures and unlabelled values are HSE06's. A level at or just beyond an edge is of a localised state, and may lie inside the real gap, above all where HSE06's is too narrow. Another functional's values are for the same charges, from its own valence band, and may lie outside its own gap. They're left out where no such state was obtained in it, or its lowest isn't counted. A state isn't counted if a carrier has over 30% of its weight spread on the far half of the atoms, so shallow, hydrogen-like levels are missing, and such a donor or acceptor shows as charged across the gap. Nor is one in which the host breaks down at an extreme charge, by joining its anions with more holes than the parts bring or by further atoms leaving their sites, though most that have a milder charge's shape do count, as do most pairs with v_O at +2. Such states weren't searched in full. A state's energy is its cell's less the perfect cell's, with its electrons exchanged at the valence band's top and no reservoir for its atoms. Its nearest atoms are in Å from its middle. An atom's moment is the spin in its share of the cell, which can be a neighbour's dangling bond's. A small v is a vacancy.", "notes_with_values_in_HSE06_unless_they_name_another_method": ["Some of these results are doubtful; see the notes after them."], "band_gap_eV": {"HSE06": 5.21, "PBE0": 5.97, "r2SCAN": 4.16}, "binding_energies": {"at_fixed_charge": [{"reaction": "Y_Zr(+1) + Y_Zr(+1) → Y_Zr–Y_Zr(+2)", "doubt": "Undecided, since in HSE06 it would move by -2.1 eV with the rearranged states that aren't counted.", "binding_eV": {"HSE06": 1.22, "PBE0": 1.22}}, {"reaction": "Y_Zr(0) + Y_Zr(+1) → Y_Zr–Y_Zr(+1)", "doubt": "Undecided, since in HSE06 it would move by -0.9 eV with the rearranged states that aren't counted.", "binding_eV": {"HSE06": 1.25, "PBE0": 1.26}}, {"reaction": "Y_Zr(0) + Y_Zr(0) → Y_Zr–Y_Zr(0)", "doubt": "Undecided, since in HSE06 it would move by -0.9 eV with the rearranged states that aren't counted.", "binding_eV": {"HSE06": 1.16, "PBE0": 1.16}}, {"reaction": "Y_Zr(-1) + Y_Zr(-1) → Y_Zr–Y_Zr(-2)", "binding_eV": {"HSE06": -0.15, "PBE0": -0.15, "r2SCAN": -0.15, "r2SCAN_in_the_large_cell": -0.15}}], "by_fermi_level_in_HSE06": [{"fermi_level": "the host's own trapped hole's", "reaction": "Y_Zr(+1) + Y_Zr(+1) → Y_Zr–Y_Zr(+2)", "doubt": "Undecided, since in HSE06 it would move by -2.0 eV with the rearranged states that aren't counted.", "binding_eV": {"HSE06": 1.22}}, {"fermi_level": "mid-gap", "reaction": "Y_Zr(-1) + Y_Zr(-1) → Y_Zr–Y_Zr(-2)", "binding_eV": {"HSE06": -0.15}}, {"fermi_level": "the conduction band's bottom", "reaction": "Y_Zr(-1) + Y_Zr(-1) → Y_Zr–Y_Zr(-2)", "binding_eV": {"HSE06": -0.15}}], "between_neutral_defects_in_HSE06": {"binding_eV": {"HSE06": 1.16}, "with_their_carriers_in_the_crystal": []}, "further_apart_in_r2SCAN": {"charge": -2, "about": "Some pairings beyond nearest neighbours, on the nearest pair's kinds of site, each relaxed once at its spin, with no search. A negative energy means that it's bound more strongly.", "pairings": [{"sites_apart_Å": 4.56, "energy_above_the_nearest_pair_eV": {"r2SCAN": -0.04}}]}}, "stable_charges_in_HSE06": [2, 1, 0, -2], "charge_transition_levels": [{"transition": "(+2/+1)", "above_valence_band_eV": {"HSE06": 0.27, "PBE0": 0.65}, "below_conduction_band_in_HSE06_eV": 4.94}, {"transition": "(+1/0)", "above_valence_band_eV": {"HSE06": 0.4, "PBE0": 0.78, "r2SCAN": -0.14, "r2SCAN_in_the_large_cell": -0.13}, "below_conduction_band_in_HSE06_eV": 4.81}, {"transition": "(0/-2)", "above_valence_band_eV": {"HSE06": 1.14, "PBE0": 1.52, "r2SCAN": 0.35, "r2SCAN_in_the_large_cell": 0.36}, "below_conduction_band_in_HSE06_eV": 4.07}], "levels_of_metastable_charges_between": [{"transition": "(0/-1)", "above_valence_band_eV": {"HSE06": 1.52, "r2SCAN": 0.49}, "below_conduction_band_in_HSE06_eV": 3.69}, {"transition": "(-1/-2)", "above_valence_band_eV": {"HSE06": 0.75, "r2SCAN": 0.2}, "below_conduction_band_in_HSE06_eV": 4.46}], "parts_alone": {"Y_Zr": {"stable_charges_in_HSE06": [1, 0, -1], "charge_transition_levels": [{"transition": "(+1/0)", "above_valence_band_eV": {"HSE06": 0.31, "PBE0": 0.68}, "below_conduction_band_in_HSE06_eV": 4.9}, {"transition": "(0/-1)", "above_valence_band_eV": {"HSE06": 0.48, "PBE0": 0.86}, "below_conduction_band_in_HSE06_eV": 4.73}]}}, "states": [{"method": "HSE06", "charge": 2, "stable_for_fermi_levels_eV": [0.0, 0.27], "net_spin_μB": 2, "structure": "One Y lies on a 7-fold site of Zr, with 7 O at 2.24 to 2.34 Å. One Y lies on a 7-fold site of Zr, with 7 O at 2.17 to 2.34 Å. Those two atoms are 3.52 Å apart. Of the host's other atoms, these have drawn together: O–O from 2.80 to 1.44 Å. Of the host's other atoms, these have drawn apart: Zr–O from 2.16 to 3.11 Å. Its largest moments, in μB, are 0.82 on O, 0.56 on O and 0.39 on O.", "energy_eV": {"HSE06": 674.082}, "of_which_Kumagai_Oba_correction_eV": 0.243, "nearest_atoms": ["Y 0.82 -0.10 1.55", "Y -0.82 0.10 -1.55", "O -2.67 -0.98 -1.91", "O 1.81 -1.09 3.30", "O 2.50 1.25 2.18", "O 0.12 1.44 0.08", "O -0.75 -1.35 2.59", "O -0.15 -1.46 -0.06", "O -1.75 1.00 -3.42", "O 0.75 1.37 -2.61", "O -0.36 1.43 2.78", "O -2.30 1.66 -0.71", "O 2.46 -1.32 0.40", "O 0.49 -1.40 -2.77", "O 2.51 -0.93 -0.99", "O 2.04 1.57 4.40"], "next_state_found": {"method": "HSE06", "higher_by_eV": {"HSE06": 0.11}, "net_spin_μB": 2, "structure": "One Y lies on a 7-fold site of Zr, with 8 O at 2.23 to 3.00 Å. One Y lies on a 7-fold site of Zr, with 7 O at 2.17 to 2.34 Å. Those two atoms are 3.51 Å apart. Of the host's other atoms, these have drawn together: O–O from 2.80 to 1.44 Å. Of the host's other atoms, these have drawn apart: Zr–O from 2.16 to 3.20 Å. Its largest moments, in μB, are 0.83 on O, 0.53 on O and 0.43 on O."}}, {"method": "HSE06", "charge": 1, "stable_for_fermi_levels_eV": [0.27, 0.4], "net_spin_μB": 1, "structure": "One Y lies on a 7-fold site of Zr, with 8 O at 2.17 to 3.04 Å. One Y lies on a 7-fold site of Zr, with 7 O at 2.17 to 2.34 Å. Those two atoms are 3.51 Å apart. Of the host's other atoms, these have drawn together: O–O from 2.80 to 1.44 Å. Of the host's other atoms, these have drawn apart: Zr–O from 2.16 to 3.17 Å. Its largest moments, in μB, are 0.83 on O.", "energy_eV": {"HSE06": 674.352}, "of_which_Kumagai_Oba_correction_eV": 0.091, "nearest_atoms": ["Y 0.83 -0.11 1.54", "Y -0.83 0.11 -1.54", "O -2.70 -0.95 -1.88", "O 2.66 1.01 1.92", "O 1.75 -1.03 3.38", "O 0.12 1.44 0.08", "O -0.18 -1.46 -0.06", "O -1.73 0.98 -3.42", "O 0.76 1.37 -2.60", "O -0.77 -1.35 2.61", "O -0.32 1.43 2.80", "O -2.29 1.70 -0.73", "O 2.40 -1.42 0.44", "O 0.48 -1.40 -2.75", "O 2.46 -0.90 -0.90"], "next_state_found": {"method": "HSE06", "higher_by_eV": {"HSE06": 0.31}, "net_spin_μB": 1, "structure": "One Y lies on a 7-fold site of Zr, with 7 O at 2.17 to 2.38 Å. One Y lies on a 7-fold site of Zr, with 7 O at 2.16 to 2.37 Å. Those two atoms are 3.48 Å apart. Of the host's other atoms, these have drawn together: O–O from 2.80 to 1.44 Å. Of the host's other atoms, these have drawn apart: O–Zr from 2.16 to 3.12 Å. Its largest moments, in μB, are 0.83 on O."}}, {"method": "HSE06", "charge": 0, "stable_for_fermi_levels_eV": [0.4, 1.14], "net_spin_μB": 0, "structure": "One Y lies on a 7-fold site of Zr, with 6 O at 2.16 to 2.31 Å. One Y lies on a 7-fold site of Zr, with 7 O at 2.17 to 2.33 Å. Those two atoms are 3.65 Å apart. Of the host's other atoms, these have drawn together: O–O from 2.80 to 1.45 Å.", "energy_eV": {"HSE06": 674.753}, "of_which_Kumagai_Oba_correction_eV": 0, "nearest_atoms": ["Y -0.24 1.22 1.34", "Y 0.24 -1.22 -1.34", "O 0.47 2.71 2.75", "O 0.91 -2.67 0.13", "O -2.10 2.20 0.78", "O -1.48 -0.47 1.93", "O -1.69 -2.19 -1.72", "O -1.05 0.57 -1.59", "O 1.32 -2.67 -2.63", "O 1.30 -0.01 0.26", "O 1.72 0.11 -2.47", "O 0.88 0.05 2.98", "O 0.86 2.75 0.00", "O -0.94 0.02 -2.93"], "next_state_found": {"method": "HSE06", "higher_by_eV": {"HSE06": 0.05}, "net_spin_μB": 0, "structure": "One Y lies on a 7-fold site of Zr, with 8 O at 2.18 to 3.05 Å. One Y lies on a 7-fold site of Zr, with 7 O at 2.18 to 2.44 Å. Those two atoms are 3.53 Å apart. Of the host's other atoms, these have drawn together: O–O from 2.80 to 1.44 Å. Of the host's other atoms, these have drawn apart: Zr–O from 2.16 to 3.14 Å."}}, {"method": "HSE06", "charge": -1, "stable_for_fermi_levels_eV": null, "net_spin_μB": 1, "structure": "One Y lies on a 7-fold site of Zr, with 7 O at 2.18 to 2.34 Å. One Y lies on a 7-fold site of Zr, with 7 O at 2.18 to 2.32 Å. Those two atoms are 3.63 Å apart. Its largest moments, in μB, are 0.85 on O.", "energy_eV": {"HSE06": 676.271}, "of_which_Kumagai_Oba_correction_eV": 0.082}, {"method": "HSE06", "charge": -2, "stable_for_fermi_levels_eV": [1.14, 5.21], "net_spin_μB": 0, "structure": "One Y lies on a 7-fold site of Zr, with 7 O at 2.17 to 2.36 Å. One Y lies on a 7-fold site of Zr, with 7 O at 2.18 to 2.36 Å. Those two atoms are 3.47 Å apart.", "energy_eV": {"HSE06": 677.023}, "of_which_Kumagai_Oba_correction_eV": 0.322, "nearest_atoms": ["Y -1.12 1.31 -0.21", "Y 1.12 -1.31 0.21", "O -2.95 2.42 -0.56", "O 2.97 -0.21 0.56", "O -2.33 -0.35 0.56", "O 2.36 -2.94 -0.56", "O 0.47 0.17 -1.35", "O -0.37 2.86 1.27", "O 1.95 -2.06 2.20", "O -1.96 0.54 -2.20", "O -0.50 -2.54 1.27", "O 0.00 0.24 1.55", "O 0.07 2.91 -1.46", "O -0.06 -2.46 -1.49"], "next_state_found": {"method": "HSE06", "higher_by_eV": {"HSE06": 0.09}, "net_spin_μB": 0, "structure": "One Y lies on a 7-fold site of Zr, with 7 O at 2.16 to 2.35 Å. One Y lies on a 7-fold site of Zr, with 7 O at 2.19 to 2.37 Å. Those two atoms are 3.48 Å apart."}}], "search": {"charges_tried": [-4, -3, -2, -1, 0, 1, 2], "r2SCAN_relaxations_in_the_small_cell": 402, "r2SCAN_relaxations_in_the_main_cell": 43, "HSE06_relaxations": 39}, "host_crystal": {"lattice": "relaxed in r²SCAN", "primitive_cell_Å": ["5.1540 0.0000 -0.0098", "0.0000 5.2256 0.0000", "-0.8618 0.0000 5.2606"], "atoms_Å": ["Zr 0.9036 0.2201 1.5249", "Zr 3.3885 5.0055 3.7259", "Zr 3.8195 2.8328 1.0956", "Zr 0.4727 2.3927 4.1552", "O -0.1904 3.8812 2.7459", "O 4.4826 1.3444 2.5049", "O 4.0516 1.2684 5.1352", "O 0.2405 3.9572 0.1156", "O 1.6574 0.8734 3.4432", "O 2.6348 4.3522 1.8076", "O 2.2039 3.4861 4.4379", "O 2.0883 1.7394 0.8129"], "static_permittivity_in_r2SCAN_xx_yy_zz": [22.5, 21.0, 16.8], "supercells": {"small": {"atoms": 72, "nearest_image_Å": 9.6}, "main": {"atoms": 144, "nearest_image_Å": 12.5, "matrix": [[-1, -2, -1], [1, -2, 1], [-2, 1, 1]], "k_point": [0.23, -0.23, 0.208]}, "large": {"atoms": 288, "nearest_image_Å": 16}}}, "notes_on_the_results": {"notes_with_values_in_HSE06_unless_they_name_another_method": ["Y_Zr–Y_Zr(+2) has more bonds between the host's anions than at -2, so its further holes may be held by the rearranged host as much as by the defect.", "Y_Zr–Y_Zr(+1) has more bonds between the host's anions than at -2, so its further holes may be held by the rearranged host as much as by the defect.", "Y_Zr–Y_Zr(+1) has a state in which atoms of the host have joined or left their sites to take the further holes, which isn't counted. It would lie under the less positive charges for a Fermi level below 0.52 eV. The state that is given lies 0.12 eV above it.", "Y_Zr(+1) has a state in which atoms of the host have joined or left their sites to take the further holes, which isn't counted. It would lie under the less positive charges for a Fermi level below 0.91 eV. The state that is given lies 1.03 eV above it.", "Y_Zr(+2) has a state in which atoms of the host have joined or left their sites to take the further holes, which isn't counted. It would lie under the less positive charges for a Fermi level below 0.67 eV.", "In HSE06 the host traps a hole by itself, 0.17 eV from the band's edge, so a further one that a defect holds no more than 0.05 eV deeper isn't counted."]}, "run_times": ["search of many r²SCAN relaxations, four at a time, in the small cell, 8 runs (72 atoms): 688 to 1,348 s each on 16 vCPUs (AMD EPYC).", "r²SCAN relaxation, in the main cell, 45 runs: 39 to 279 s each on 8 vCPUs (AMD EPYC, Intel Xeon).", "HSE06 band edges, in the primitive cell (12 atoms): 15 s on 32 vCPUs (AMD EPYC).", "r²SCAN band edges, in the primitive cell, 2 runs (12 atoms): 4 to 33 s each on 32 vCPUs (AMD EPYC).", "HSE06 relaxation, in the main cell, 39 runs: 6 to 32 s each on one H100.", "r²SCAN relaxation, in the large cell, 5 runs: 4 to 12 s each on one H100.", "PBE0 relaxation, in the main cell, 5 runs: 5 to 17 s each on one H100.", "PBE0 band edges, in the primitive cell (12 atoms): 13 s on 32 vCPUs (AMD EPYC)."]}